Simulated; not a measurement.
{"formula": "Sc2SeS", "space_group": "R3m", "property": "electric field gradients and quadrupole couplings", "method": {"name": "r²SCAN", "program": "dft", "known_error": "In our tests on 74 crystals, 83 quadrupole couplings of various elements lay typically 10% from the measured ones, and within 25% four times in five, though small ones can be far off."}, "notes": ["The gradients are for atoms at rest. Vzz is the tensor's principal value of largest size. A coupling is the size of eQVzz/h, for the isotope's tabulated quadrupole moment Q (Stone, IAEA, INDC(NDS)-0833, 2021). A site's number counts its element's sites in the structure's order."], "caution": "Some of these results are doubtful; see the notes after them.", "values": {"sites": {"Sc1": {"Vzz_1e21_V_per_m2": -0.34, "asymmetry": 0.0, "Vzz_axis": "along c", "isotope": "45Sc", "quadrupole_coupling_size_MHz": 1.82, "highest_NQR_line_MHz": 0.391}, "Sc2": {"Vzz_1e21_V_per_m2": -0.01}, "Se": {"Vzz_1e21_V_per_m2": 2.65, "asymmetry": 0.0}, "S": {"Vzz_1e21_V_per_m2": -0.95, "asymmetry": 0.0, "isotope": "33S", "quadrupole_coupling_size_MHz": 1.59, "highest_NQR_line_MHz": 0.793}}}, "structure": {"cell": {"a": 3.685, "c": 19.399}, "sites": [["Sc", "3a", 0, 0, 0], ["Sc", "3a", 0, 0, 0.1853], ["Se", "3a", 0, 0, 0.4241], ["S", "3a", 0, 0, 0.5951]], "relaxed_in": "r²SCAN", "starting_structure": "a calculated one from the Alexandria database"}, "ground_state": {"method": "r²SCAN", "program": "dft", "energy_above_hull_meV_per_atom": 39, "magnetic_order": "none"}, "notes_on_the_results": {"notes": ["At Se and S, a coarser mesh of k-points may change the gradient by up to a quarter, or by 0.04 × 10²¹ V/m² where it is small.", "At Sc2 the asymmetry comes out as 0.00, with Vzz along c, and 45Sc's coupling and highest NQR line as 0.055 and 0.012 MHz. Only Vzz is given as a value, and it shows only that the gradient is near zero, since in a metal so small a one may be mostly the k-mesh's noise.", "The remaining notes are on the crystal's structure and ground state.", "The crystal lies 39 meV per atom above another structure of this formula, one built by analogy with a form of Sc₂CSe, in space group P6_3/mmc."]}, "run_times": {"this_property": ["r²SCAN single point with electric field gradients (4 atoms, 13,500 k-points): 19 s on 16 vCPUs (AMD EPYC).", "r²SCAN single point with electric field gradients (4 atoms, 5,324 k-points): 22 s on 4 vCPUs (AMD EPYC).", "Together these used 6.5 vCPU-minutes."]}}